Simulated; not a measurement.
{"formula": "Rb3CeY2O6", "space_group": "C2/m", "property": "band gap", "method": {"name": "HSE06, without phonons or spin–orbit coupling", "program": "dft", "known_error": "We have no test on such magnets, and in our tests on 44 magnetic insulators of 3d metals HSE06 missed the measured gap by 0.7 eV on average."}, "notes": ["Coordinates of k are in the reciprocal axes of the conventional cell.", "The remaining notes are on the crystal's structure and ground state.", "r²SCAN+U can choose the wrong magnetic order, or give one to a crystal that really has none."], "caution": "The crystal's structure or ground state is in some doubt; see the notes after the results.", "values": {"band_gap_eV": 2.44, "gap_type": "direct", "valence_top_at": "zone-boundary point k = (0, 1, 0)", "conduction_bottom_at": "zone-boundary point k = (0, 1, 0)", "least_direct_gap_eV": 2.44, "sizes_of_the_largest_moments_within_atomic_spheres_μB": {"Ce": 0.93}}, "structure": {"cell": {"a": 6.146, "b": 10.646, "c": 6.83, "beta": 107.45}, "sites": [["Rb", "2a", 0, 0, 0], ["Rb", "4g", 0, 0.3328, 0], ["Ce", "2d", 0, 0.5, 0.5], ["Y", "4h", 0, 0.1666, 0.5], ["O", "4i", 0.214, 0, 0.6773], ["O", "8j", 0.2318, 0.3274, 0.6776]], "relaxed_in": "r²SCAN+U (U = 1 eV on Ce)", "starting_structure": "a calculated one from the Alexandria database"}, "ground_state": {"method": "r²SCAN+U", "program": "dft", "energy_above_hull_meV_per_atom": 7, "band_gap_eV": 0.99, "magnetic_order": "ferromagnetic", "kind_of_order_is_decided_in_this_method": false}, "notes_on_the_results": {"notes": ["Both edges belong to the majority spin.", "The remaining notes are on the crystal's structure and ground state.", "The magnetic order is undecided, since the lowest states are too close to rank with confidence."]}, "run_times": {"this_property": ["HSE06 single point with band energies (12 atoms, 36 k-points, bands at 3 k-points, spin-polarised): 6.7 min on 16 vCPUs (Intel Xeon)."]}}